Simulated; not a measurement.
{"material": "amorphous SiO₂/largely crystalline HfO₂ with an oxide layer of 50% Lu and 50% V", "family": "dipole layers between amorphous silica and largely crystalline hafnia", "design": {"dopant": "V", "codopant": "Lu", "share": 50}, "added_cations_1e14_per_cm2": {"Lu": 3.63, "V": 3.63}, "method": "Learned potentials made this structure. NEP89 quenched the two films, and PET-MAD relaxed them, and then, with every mass set to 25 u, melted the middle of the stack at 5000 K, held it at 3200 K for 4.5 ps, cooled it to 1400 K in 9 ps and then to 100 K, and relaxed it. r²SCAN at 500 eV (PAW, Γ point, dipole correction) then relaxed it for up to 12 steps, towards 0.12 eV/Å. Atoms tagged 0 stayed where the potentials put them, and those tagged 2 moved as one body. The undoped stacks' and crystalline oxides' values were calculated beforehand in the DFT code, with the same PAW files. A threshold shift is the vacuum step of a blank, which is the same stack with a layer of HfO₂, less this stack's.", "check_against_measurements": "This method missed its check: for six elements, differences between mean shifts were 0.32 V off, where 0.25 was allowed and predicting no change gives 0.44. That supports a large change's direction, and not its size. The other quantities are unchecked. No measured shift was compared for Lu. No measured shift was compared for V.", "limits": "There is no silicon channel, gate metal or fixed charge, and the layer was put at the interface by hand. The potentials have no explicit long-range electrostatics. PET-MAD's energies favour large dipoles more than r²SCAN's do, so it probably exaggerates differences between layers. The slab's free faces can set its gap. The melt's height is fixed by an assumed volume for each oxide, which the added thickness mostly repeats.", "note": "This is one small glass. Its step scatters from glass to glass by 0.6 to 1.2 V, depending on the layer, so only the mean of many is a prediction. A state's shares are as the DFT code divides it among the atoms, and another division would give other shares.", "zero_of_the_shifts": "The blank only adds HfO₂ to HfO₂, which should shift nothing, yet its vacuum step lies 0.26 ± 0.05 V from that of the stack with no layer, for an unknown cause. So the zero of these shifts is unsure by about that much, and those from the blank were mostly more negative than the measured ones. This layer's mean shift is negative from the blank and positive from the stack with no layer, so the calculation doesn't show which way it moves a threshold.", "threshold_shift_of_all_cells_V": {"mean": -0.132, "standard_error": 0.076, "cells": 128, "mean_from_the_stack_with_no_layer": 0.132}, "r2SCAN": {"vacuum_step_hafnia_less_silica_eV": -1.246, "slab_gap_eV": 2.242, "highest_filled_state_shares": {"Si": 0.04, "O": 0.91, "Hf": 0.0, "Lu": 0.05, "V": 0.0}, "lowest_empty_state_shares": {"Si": 0.0, "O": 0.25, "Hf": 0.03, "Lu": 0.0, "V": 0.72}, "threshold_shift_V": -0.729, "largest_force_left_eV_per_angstrom": 0.068, "dopants": {"Lu": {"effective_coordination_number": 4.67, "oxygen_bond_angstrom": 2.184, "share_of_its_oxygens_on_Si": 0.38, "share_of_its_oxygens_on_Hf": 0.44}, "V": {"effective_coordination_number": 3.93, "oxygen_bond_angstrom": 1.722, "share_of_its_oxygens_on_Si": 0.07, "share_of_its_oxygens_on_Hf": 0.6}}, "Si_O_Si_bridges": 43, "oxygens_on_one_Si": 10, "O_O_bonds": 0}, "structure_from_the_learned_potentials": {"cell_angstrom": [10.5, 10.5, 30.0], "elements": "Si Si O O O Si O Si Si O O Si O O Si O O O O O O Si O O Si Si Si Si O O O Si O O O O Si O Si O O O O O Si O O O Si O O Si O Si O O Si O O O Si O Si O O O O O Si O Si O O O O Hf O Hf O Hf O O Hf O Hf Hf O O Hf O O O Hf O Hf O Hf O O O Hf O Hf O Hf Hf O Hf O O O O O O O O O O O O Hf O O O O Hf Hf O O Hf O O O Hf Hf Hf O Hf O O Hf O O O O O O O Lu O Lu O V V Lu O O O Lu O V O O O O O V O", "tags": "011011000100011110110110101111011001110111111100100100111010000011000100212111112222122221121212211111221112212111212121221212121222212221112211111111111111111111111111", "positions_angstrom": [[5.265, 9.789, 6.432], [7.575, 5.755, 9.439], [7.148, 7.75, 19.737], [4.364, 3.748, 6.837], [8.544, 5.091, 10.552], [9.744, 3.303, 13.305], [2.082, 4.79, 7.488], [4.171, 7.804, 8.445], [0.012, 1.104, 7.159], [1.788, 0.366, 12.756], [4.382, 6.175, 8.165], [0.307, 8.926, 6.167], [2.952, 1.602, 7.642], [7.216, 0.614, 11.533], [9.515, 8.737, 11.41], [0.096, 7.081, 15.629], [5.961, 6.012, 15.862], [5.263, 8.869, 7.81], [9.068, 2.393, 10.344], [9.522, 10.33, 11.123], [6.665, 4.502, 8.958], [4.098, 7.904, 11.568], [1.777, 2.938, 9.364], [0.81, 10.486, 6.271], [5.477, 3.235, 19.985], [8.231, 9.89, 6.404], [1.667, 9.252, 12.927], [6.83, 7.293, 11.802], [9.192, 1.764, 12.903], [2.672, 2.698, 12.346], [0.596, 0.721, 8.657], [5.98, 1.526, 12.048], [8.493, 4.004, 14.016], [3.448, 6.298, 5.796], [4.139, 8.991, 5.506], [8.23, 8.024, 12.161], [2.893, 1.214, 11.864], [6.3, 2.862, 11.189], [2.056, 1.378, 8.975], [2.976, 8.851, 12.099], [9.518, 8.071, 9.95], [6.879, 2.492, 19.524], [6.738, 6.9, 10.227], [4.635, 4.226, 13.432], [9.676, 3.942, 10.416], [4.524, 0.856, 12.01], [1.498, 8.148, 5.376], [10.365, 4.466, 8.964], [8.748, 1.19, 11.433], [6.758, 9.815, 5.746], [2.825, 8.132, 7.587], [5.698, 3.556, 9.85], [8.307, 6.558, 8.257], [2.994, 7.885, 5.979], [4.026, 8.057, 9.981], [2.7, 0.742, 10.289], [4.798, 5.167, 12.139], [8.932, 0.849, 6.796], [0.349, 8.522, 12.284], [9.318, 9.075, 5.478], [3.603, 5.219, 7.057], [0.397, 2.699, 7.048], [4.455, 2.186, 7.444], [5.073, 0.924, 6.606], [4.656, 4.54, 10.628], [10.353, 3.963, 11.918], [5.297, 2.321, 8.842], [10.45, 8.149, 7.586], [1.056, 3.74, 8.157], [5.596, 8.308, 12.063], [9.045, 8.014, 8.415], [8.076, 9.159, 7.837], [2.097, 5.745, 24.564], [2.807, 2.898, 16.481], [9.093, 5.745, 24.56], [9.16, 8.528, 19.342], [3.068, 6.043, 17.187], [5.738, 8.892, 18.901], [4.343, 7.704, 14.903], [7.439, 0.682, 20.448], [9.086, 2.935, 24.62], [2.092, 0.494, 24.57], [0.344, 1.786, 24.198], [0.348, 0.533, 22.614], [8.796, 3.453, 19.029], [9.1, 9.624, 23.1], [9.098, 0.496, 24.572], [0.343, 3.259, 22.812], [3.845, 7.034, 24.196], [5.091, 0.49, 18.539], [7.619, 10.014, 18.898], [5.594, 8.184, 24.623], [7.39, 5.912, 20.464], [5.59, 0.494, 24.556], [0.304, 5.824, 20.371], [7.353, 0.527, 22.614], [2.096, 4.372, 23.093], [7.483, 1.116, 15.901], [1.4, 2.301, 20.003], [0.05, 4.57, 18.813], [2.764, 7.191, 18.935], [2.174, 8.594, 17.262], [9.09, 4.37, 23.094], [7.331, 5.781, 22.614], [2.147, 7.136, 15.46], [3.825, 0.318, 20.33], [9.176, 7.007, 20.683], [5.588, 4.374, 23.097], [2.097, 2.936, 24.621], [2.664, 0.8, 18.337], [2.095, 8.187, 24.622], [2.171, 5.535, 14.452], [5.68, 9.949, 20.896], [7.753, 7.461, 14.939], [7.349, 8.505, 22.811], [8.987, 4.523, 20.893], [5.59, 5.742, 24.575], [9.13, 9.874, 20.975], [3.833, 0.525, 22.609], [9.14, 1.847, 20.287], [5.596, 9.616, 23.093], [5.588, 2.935, 24.621], [4.66, 2.09, 20.71], [3.846, 8.501, 22.803], [0.669, 7.492, 19.257], [3.84, 1.785, 24.19], [4.961, 5.305, 17.44], [3.842, 3.249, 22.796], [0.183, 10.128, 18.756], [7.344, 7.034, 24.198], [0.348, 8.505, 22.801], [0.349, 5.782, 22.609], [7.338, 3.255, 22.802], [0.384, 0.759, 20.555], [0.348, 7.038, 24.192], [2.097, 9.622, 23.095], [3.849, 5.778, 22.612], [4.452, 1.992, 17.208], [5.86, 8.581, 16.886], [2.026, 10.103, 20.993], [7.34, 1.788, 24.192], [9.1, 8.184, 24.624], [8.842, 7.988, 17.439], [2.302, 5.767, 20.247], [9.746, 2.456, 17.473], [3.776, 6.405, 12.068], [0.352, 2.909, 14.441], [4.704, 0.782, 15.641], [1.276, 2.989, 18.029], [7.43, 4.938, 18.705], [2.498, 3.536, 14.275], [9.458, 9.652, 15.342], [6.239, 0.632, 14.906], [1.549, 10.171, 17.62], [9.661, 1.327, 15.598], [6.336, 5.857, 12.536], [1.827, 8.78, 14.425], [3.77, 8.857, 19.51], [6.496, 4.303, 14.54], [5.572, 3.463, 16.33], [9.185, 8.046, 15.763], [4.959, 6.753, 18.791], [4.577, 3.642, 18.675], [1.064, 0.552, 16.313], [6.364, 9.539, 14.428], [6.288, 1.906, 13.624], [5.926, 7.862, 15.392], [5.797, 4.525, 20.915]]}, "structure_after_r2SCAN": {"cell_angstrom": [10.5, 10.5, 30.0], "elements": "Si Si O O O Si O Si Si O O Si O O Si O O O O O O Si O O Si Si Si Si O O O Si O O O O Si O Si O O O O O Si O O O Si O O Si O Si O O Si O O O Si O Si O O O O O Si O Si O O O O Hf O Hf O Hf O O Hf O Hf Hf O O Hf O O O Hf O Hf O Hf O O O Hf O Hf O Hf Hf O Hf O O O O O O O O O O O O Hf O O O O Hf Hf O O Hf O O O Hf Hf Hf O Hf O O Hf O O O O O O O Lu O Lu O V V Lu O O O Lu O V O O O O O V O", "tags": "011011000100011110110110101111011001110111111100100100111010000011000100212111112222122221121212211111221112212111212121221212121222212221112211111111111111111111111111", "positions_angstrom": [[5.265, 9.789, 6.432], [7.561, 5.767, 9.435], [7.277, 8.077, 19.566], [4.364, 3.748, 6.837], [8.532, 5.117, 10.55], [9.773, 3.396, 13.256], [2.082, 4.79, 7.488], [4.171, 7.804, 8.445], [0.012, 1.104, 7.159], [1.795, 0.427, 12.736], [4.382, 6.175, 8.165], [0.307, 8.926, 6.167], [2.952, 1.602, 7.642], [7.231, 0.667, 11.577], [9.515, 8.786, 11.405], [0.227, 7.246, 15.667], [6.044, 6.191, 15.817], [5.263, 8.869, 7.81], [9.062, 2.43, 10.339], [9.522, 10.378, 11.113], [6.665, 4.502, 8.958], [4.082, 7.95, 11.558], [1.778, 2.938, 9.36], [0.81, 10.486, 6.271], [5.62, 3.488, 19.888], [8.231, 9.89, 6.404], [1.674, 9.313, 12.914], [6.819, 7.352, 11.764], [9.233, 1.846, 12.893], [2.695, 2.757, 12.286], [0.596, 0.721, 8.657], [5.992, 1.584, 12.063], [8.533, 4.126, 13.95], [3.448, 6.298, 5.796], [4.139, 8.991, 5.506], [8.214, 8.077, 12.13], [2.912, 1.258, 11.848], [6.304, 2.9, 11.177], [2.056, 1.378, 8.975], [2.936, 8.896, 12.022], [9.52, 8.105, 9.949], [6.981, 2.872, 19.188], [6.722, 6.93, 10.198], [4.654, 4.296, 13.415], [9.67, 3.975, 10.398], [4.541, 0.908, 12.043], [1.498, 8.148, 5.376], [10.365, 4.466, 8.964], [8.762, 1.24, 11.442], [6.758, 9.815, 5.746], [2.825, 8.132, 7.587], [5.688, 3.567, 9.84], [8.307, 6.558, 8.257], [2.994, 7.885, 5.979], [4.036, 8.069, 9.972], [2.731, 0.761, 10.282], [4.801, 5.219, 12.108], [8.932, 0.849, 6.796], [0.329, 8.59, 12.319], [9.318, 9.075, 5.478], [3.603, 5.219, 7.057], [0.397, 2.699, 7.048], [4.455, 2.186, 7.444], [5.073, 0.924, 6.606], [4.654, 4.573, 10.608], [10.39, 4.026, 11.871], [5.297, 2.321, 8.842], [10.45, 8.149, 7.586], [1.056, 3.74, 8.157], [5.583, 8.355, 12.047], [9.045, 8.014, 8.415], [8.076, 9.159, 7.837], [2.141, 6.113, 24.408], [2.882, 3.084, 16.362], [9.137, 6.113, 24.405], [9.232, 8.902, 19.275], [3.24, 6.242, 17.226], [5.817, 9.178, 18.818], [4.456, 7.851, 14.858], [7.355, 1.09, 20.283], [9.13, 3.304, 24.464], [2.136, 0.863, 24.414], [0.388, 2.155, 24.042], [0.392, 0.901, 22.458], [8.859, 3.779, 18.833], [9.143, 9.992, 22.945], [9.142, 0.864, 24.416], [0.387, 3.627, 22.656], [3.889, 7.403, 24.04], [5.207, 0.796, 18.521], [7.656, 10.354, 18.796], [5.638, 8.553, 24.467], [7.431, 6.263, 20.327], [5.634, 0.862, 24.401], [0.342, 6.173, 20.234], [7.397, 0.896, 22.458], [2.14, 4.74, 22.937], [7.652, 1.283, 15.856], [1.427, 2.695, 19.827], [0.026, 5.013, 18.606], [2.908, 7.417, 18.905], [2.321, 8.814, 17.241], [9.134, 4.738, 22.938], [7.375, 6.149, 22.458], [2.29, 7.253, 15.488], [3.914, 0.587, 20.24], [9.221, 7.35, 20.588], [5.632, 4.743, 22.941], [2.141, 3.305, 24.465], [2.789, 1.049, 18.27], [2.139, 8.555, 24.466], [2.248, 5.649, 14.493], [5.752, 10.154, 20.79], [7.857, 7.606, 14.939], [7.393, 8.873, 22.655], [8.995, 4.867, 20.685], [5.634, 6.111, 24.419], [9.18, 10.267, 20.84], [3.877, 0.894, 22.453], [9.146, 2.209, 20.11], [5.64, 9.984, 22.937], [5.631, 3.303, 24.465], [5.247, 2.2, 20.757], [3.89, 8.87, 22.648], [0.804, 7.838, 19.232], [3.884, 2.154, 24.034], [5.317, 5.524, 17.524], [3.886, 3.617, 22.64], [0.26, 10.458, 18.633], [7.388, 7.402, 24.042], [0.392, 8.873, 22.645], [0.393, 6.15, 22.453], [7.381, 3.623, 22.646], [0.408, 1.142, 20.395], [0.392, 7.407, 24.036], [2.14, 9.991, 22.939], [3.893, 6.146, 22.456], [4.519, 2.229, 17.154], [5.954, 8.787, 16.813], [2.067, 10.495, 20.845], [7.384, 2.157, 24.036], [9.144, 8.553, 24.468], [8.987, 8.332, 17.365], [2.332, 5.956, 20.167], [9.932, 2.767, 17.37], [3.773, 6.448, 12.058], [0.403, 3.044, 14.38], [4.864, 0.941, 15.668], [1.407, 3.526, 17.923], [7.325, 5.299, 18.499], [2.556, 3.65, 14.212], [9.617, 9.802, 15.166], [6.377, 0.784, 14.903], [1.688, 10.4, 17.564], [9.824, 1.474, 15.572], [6.338, 5.914, 12.503], [1.94, 8.857, 14.401], [3.839, 9.164, 19.458], [6.542, 4.47, 14.5], [5.708, 3.671, 16.359], [9.321, 8.23, 15.701], [5.073, 7.038, 18.844], [4.555, 3.82, 18.687], [1.248, 0.661, 16.181], [6.478, 9.701, 14.36], [6.325, 2.04, 13.618], [6.04, 8.064, 15.318], [5.873, 4.82, 20.768]]}, "run_times": ["melt and quench of 2 cells with the learned potential PET-MAD, 64 runs (168 atoms): 2,407 to 5,410 s each on 4 vCPUs (AMD EPYC, Intel Xeon).", "r²SCAN relaxation, 128 runs (168 atoms): 108 to 1,601 s each on 16 vCPUs (AMD EPYC, Intel Xeon).", "HSE06 single point, 4 runs (168 atoms): 664 to 1,218 s each on 16 vCPUs (AMD EPYC, Intel Xeon)."]}